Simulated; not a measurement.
{"formula": "CdCr2Se4", "space_group": "Fd-3m", "property": "the electronic and static permittivities, Born charges and optical vibrations at Γ", "method": {"name": "the dielectric response, starting from the crystal as relaxed in r²SCAN+D3", "program": "our DFT code", "run_in": "r²SCAN+D3, with HSE06's ε∞", "as_run": ["Our DFT code calculated the vibrations at Γ and the Born charges in r²SCAN+D3, from the forces and the Berry phases with atoms moved, for the relaxed crystal, in its magnetic order. Perturbation theory here doesn't take that functional with spin, so the electronic permittivity is HSE06's, on the same structure. In our tests HSE06's electronic permittivity was 5% below the measured one in MnO, and 7 to 25% below PBEsol+U's in four oxides."], "by_quantity": ["birefringence: HSE06, on the structure from r²SCAN+D3, of the electrons alone, at long wavelengths; in size", "electronic permittivity: HSE06, on the structure from r²SCAN+D3", "refractive index: HSE06, on the structure from r²SCAN+D3, of the electrons alone, at long wavelengths"], "in_general": "Perturbation theory gives the electronic permittivity and, except in most magnets, the Born charges. Where it can't take the ground state's functional, another stands in. Harmonic vibrations give the ions' part. Against measurements, r²SCAN's electronic permittivity was typically 5% off (HSE06's 2%), at worst 31% high or 66% low, and the top frequency 3%. Across 120 crystals, r²SCAN's static permittivity was typically 4% off below 20, and 21% above. Our DFT code gives the electrons' response and force constants. A repeat uses VASP. Our own scripts take slopes where runs give only forces or Berry phases, impose symmetry and sum rules, find the modes, and apply Gonze and Lee's formulas."}, "notes": ["Our DFT code calculated the vibrations at Γ and the Born charges in r²SCAN+D3, from the forces and the Berry phases with atoms moved, for the relaxed crystal, in its magnetic order. Perturbation theory here doesn't take that functional with spin, so the electronic permittivity is HSE06's, on the same structure. In our tests HSE06's electronic permittivity was 5% below the measured one in MnO, and 7 to 25% below PBEsol+U's in four oxides."], "caution": "Some of these results are doubtful; see the notes after them.", "structure": {"origin_choice": 2, "cell": {"a": 10.743}, "sites": [["Cd", "8a", 0.125, 0.125, 0.125], ["Cr", "16d", 0.5, 0.5, 0.5], ["Se", "32e", 0.2644, 0.2644, 0.2644]], "relaxed_in": "r²SCAN+D3", "starting_structure": "a measured one from the Crystallography Open Database"}, "values": {"electronic_permittivity": "8.74 (in HSE06, on the structure from r²SCAN+D3)", "static_permittivity": 11.2, "refractive_index": "2.957 (in HSE06, on the structure from r²SCAN+D3)", "birefringence": "0 (in HSE06, on the structure from r²SCAN+D3)", "lowest_optical_vibration_at_Γ_in_cm⁻¹": "80 (in r²SCAN+D3)", "highest_vibration_at_Γ_without_the_longitudinal_shift_in_cm⁻¹": "297 (in r²SCAN+D3)", "highest_vibration_at_Γ_with_the_longitudinal_shift_in_cm⁻¹": 297}, "notes_on_the_results": {"notes": ["Electronic permittivity ε∞, with the ions held: 8.74. Well below the gap and above the vibrations, the mean gives a refractive index of 2.957.", "Born charges in e, as means over directions: Cd +2.29, Cr +2.01 (principal values +1.22, +1.22 and +3.59), Se −1.58.", "Static permittivity, with the ions free and the cell held: 11.2. Of the 2.45 that the ions add to the mean, 1.44 comes from the vibration at 263 cm⁻¹ (kinetic energy 76% Cr and 23% Se), 0.69 from that at 80 cm⁻¹ (48% Cd, 40% Se and 12% Cr) and 0.24 from that at 192 cm⁻¹ (53% Se, 30% Cd and 17% Cr). The polar vibrations' mean frequency, weighted by what each adds and taken over inverse squares, is 135 cm⁻¹.", "Optical vibrations at Γ, without the longitudinal shift, in cm⁻¹: 80* (×3), 85 (×3), 89 (×3), 140 (×3), 146 (×2), 152 (×2), 168 (×3), 192* (×3), 218, 220 (×3), 235 (×2), 237, 243 (×3), 263* (×3), 289* (×3), 297. Those marked * are infrared-active. The lowest one's kinetic energy is 48% Cd, 40% Se and 12% Cr, and the highest one's 91% Cr. With the field that a long polar wave brings, the polar vibrations reach 293 cm⁻¹ at most, so the highest frequency is still the 297 of one that isn't polar.", "For comparison, the crystal was relaxed again and calculated wholly in PBEsol, with a U of 2.8 eV on Cr, without dispersion forces. Its volume there is 0.5% larger. That gives a mean electronic permittivity of 11.93 and a static one of 13.8, with the lowest vibration at 77 cm⁻¹."], "on_the_method": {"caveats": ["D3's coefficients change steeply with this crystal's size, which may have given it a false cell, energy, modulus or magnetic order."]}}, "run_times": {"this_calculation": ["Our DFT code, r²SCAN+D3 finite-difference Γ-point phonons with their ground state (14 atoms, 4×4×4 k-mesh, spin-polarised): 55 s on 16 vCPUs (AMD EPYC).", "Our DFT code, r²SCAN+D3 single point with Berry-phase polarisation, 5 runs (14 atoms, 5×5×5 k-mesh, spin-polarised): 45 s to 2.9 min each on 16 vCPUs, summing to 8.3 min.", "Our DFT code, HSE06 single point (14 atoms, 3×3×3 k-mesh, spin-polarised): 55 s on 16 vCPUs (AMD EPYC).", "Our DFT code, HSE06 DFPT permittivity and Born charges with their ground state (14 atoms, 3×3×3 k-mesh, 6×6×6 k-mesh for the field's response in a reduced basis, 2×2×2 k-mesh for the exact exchange in that response, spin-polarised): 16 min on 32 vCPUs (Intel Xeon).", "Our DFT code, PBEsol+U single point, 14 runs (14 atoms, spin-polarised): from 9 s (16 k-points, light settings) to 53 s (3×3×3 k-mesh) on 4 vCPUs (Intel Xeon), summing to 6.9 min.", "Our DFT code, PBEsol+U search for the lowest filling of the orbitals, 2 runs (14 atoms, 2×2×2 k-mesh, spin-polarised, light settings): 9 to 14 s each on 4 vCPUs (Intel Xeon).", "Our DFT code, PBEsol+U relaxation (14 atoms, 4×4×4 k-mesh, spin-polarised, 5 steps): 2.9 min on 4 vCPUs (Intel Xeon).", "Our DFT code, PBEsol+U single point with band energies, 2 runs (14 atoms, 5×5×5 k-mesh, spin-polarised): 47 s (bands at 19 k-points) and 64 s (bands at 33 k-points) on 4 vCPUs (Intel Xeon).", "Our DFT code, PBEsol+U DFPT Γ-point phonons, permittivity and Born charges with their ground state (14 atoms, 5×5×5 k-mesh, 10×10×10 k-mesh for the field's response in a reduced basis, spin-polarised): 7.5 min on 32 vCPUs (AMD EPYC).", "Together these used 16 vCPU-hours."]}}